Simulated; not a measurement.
{"formula": "TmPdZn", "space_group": "Pnma", "property": "optical response and colour of a metal", "method": {"name": "r²SCAN", "program": "our DFT code", "known_error": "In our tests on 21 metals, its reflectance near 633 nm missed the measured one by 4 percentage points in the median, but by 19 to 28 in copper, TiN and AuAl₂, and in an earlier test by 38 in VN."}, "notes": ["The spectrum is that of independent particles, without local fields or spin–orbit coupling. The free electrons' damping isn't calculated, but taken as 0.1 eV. The transitions between bands are smeared by 0.1 eV, and their lifetimes, which would smooth peaks and dips, are left out.", "A reflectance is a flat surface's at normal incidence, and the colour is that of its mirror reflection in daylight. They and ε are means over polarisations. The film is free-standing and has that mean ε, and the sunlight is AM1.5G. The sphere is far smaller than the wavelength, and a value for a range is a mean over photon energy.", "The 4f electrons of Tm are held in the core, so every transition from or to them is missing.", "The lowest plasmon is taken as the first energy at which ε₁ rises through zero with an ε₂ under 2, or under 5 if that zero is sharp. The strongest peak of energy loss can lie far higher. Over 8 eV ε₁ often grazes zero, so the plasmon can be many eV wide, and another zero could have counted. Its energy hasn't been tested against measurement.", "The remaining notes are on the crystal's structure and ground state.", "Tm is calculated as trivalent, with its 4f electrons held in the core, so their moment and levels are left out. Its PAW file is pslibrary's, regenerated with an added f projector that was set by agreement with VASP."], "values": {"unscreened_plasma_energy_of_free_electrons_eV": 4.31, "least_unscreened_plasma_energy_over_polarisations_eV": 3.15, "polarisation_of_plasmon_and_onset": "along b", "lowest_plasmon_eV": 13.22, "interband_onset_eV": null, "reflectance_percent": {"450 nm": 50, "550 nm": 57, "633 nm": 63, "650 nm": 64}, "permittivity_at_633_nm": {"ε1": -7.1, "ε2": 17}, "interband_ε2": {"0.5 eV": 56, "0.75 eV": 45, "1 eV": 39, "1.25 eV": 34, "1.5 eV": 27, "2 eV": 16, "3 eV": 9.9, "5 eV": 5.5}, "plasmonic_quality_−ε1/ε2_at_633_nm": 0.42, "colour_CIELAB": {"L*": 80, "a*": 2, "b*": 6, "C*": 7}, "sunlight_absorbed_by_an_opaque_piece_percent": 38, "daylight_through_a_10_nm_film_percent": 30, "width_of_hyperbolic_range_eV": 0.0, "absorption_of_a_small_sphere_in_water_um2_per_um3": {"400 to 700 nm": 21, "700 to 1350 nm": 4.6}, "mean_interband_ε2_from_800_to_2500_nm": 39}, "structure": {"cell": {"a": 6.929, "b": 3.966, "c": 8.13}, "sites": [["Tm", "4c", 0.0548, 0.25, 0.1891], ["Pd", "4c", 0.2422, 0.25, 0.8786], ["Zn", "4c", 0.1275, 0.25, 0.564]], "relaxed_in": "r²SCAN", "starting_structure": "a calculated one from the Materials Project"}, "ground_state": {"method": "r²SCAN", "program": "our DFT code", "energy_above_hull_meV_per_atom": 0, "magnetic_order_without_4f_moments": "none"}, "notes_on_the_results": {"notes": ["The free electrons' plasma energy is 4.31 eV (4.4 along a, 5.1 along b and 3.1 along c). The plasmon is given for light polarised along b, where the crystal conducts best. With the transitions between bands, the lowest plasmon lies at 13.22 eV, where that polarisation's ε₁ rises through zero and ε₂, with the free electrons' part, is 0.87.", "For light polarised along b, the ε₂ of the transitions between bands is already over 1 at 0.3 eV, the lowest energy that is looked at, so no onset is given. A clear window, in which it stays under 1 just above the plasmon, is looked for only where the plasmon lies under 5 eV.", "At 633 nm, depending on the polarisation, it reflects 69% along a, 60% along b and 59% along c, a contrast of 10 points.", "The absorption of a small sphere of it in water has no strong, clear peak between 0.5 and 5 eV, but rises to 91 μm² per μm³ by 5 eV. The sphere's plasmon needs ε₁ near −3.5 and a small ε₂.", "From 3.19 eV to 3.97 eV, ε₁ is negative for one polarisation and positive for another, and that is the widest of several such stretches. But to count as hyperbolic it has to be larger in size than ε₂ in both, and no such range is 0.05 eV wide. Within that stretch it comes nearest at 3.72 eV, where ε is 2.3 + 9.9i along a, −2.0 + 8.3i along b and −1.5 + 8.8i along c.", "The remaining notes are on the crystal's structure and ground state.", "An estimate puts this formula's other structure higher. It rests on a stored DFT result in VASP's r²SCAN, shifted by a fit to the scale of our DFT code's r²SCAN. Only the shift depends on a structure that a learned potential relaxed."]}, "run_times": {"this_property": ["Our DFT code, r²SCAN single point with independent-particle optics (12 atoms, 270 k-points, 106 empty bands): 51 min on 4 vCPUs (AMD EPYC)."]}}